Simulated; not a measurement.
{"formula": "La3Pt2Sn4", "space_group": "C2/m", "property": "plasma frequency and Fermi velocity", "method": {"name": "r²SCAN", "program": "The DFT code and BoltzTraP2 26.3.1", "known_error": "In our tests on 28 metals, its plasma frequencies missed the measured ones by 13% in the median and were mostly too high, most of all in the magnets Fe and FeSn, at 1.7 and 2.6 times the measured."}, "notes": ["BoltzTraP2 interpolated the bands from 1842 irreducible k-points. The sums over the Fermi surface are at 300 K, without spin–orbit coupling. The plasma frequency is Drude's, unscreened. All electrons are taken to have one mean free path λ, which isn't calculated. Correlations that make electrons heavier are left out."], "structure": {"cell": {"a": 11.313, "b": 4.825, "c": 9.134, "beta": 106.92}, "sites": [["La", "2a", 0, 0, 0], ["La", "4i", 0.3691, 0, 0.314], ["Pt", "4i", 0.3461, 0, 0.6704], ["Sn", "4i", 0.1073, 0, 0.4232], ["Sn", "4i", 0.2857, 0, 0.9293]], "relaxed_in": "r²SCAN", "starting_structure": "a calculated one from the Alexandria database"}, "values": {"plasma_frequency_eV": 2.64, "rms_fermi_velocity_1e5_m_per_s": 3.45, "resistivity_times_mean_free_path_1e-16_ohm_m2": 27.7, "lowest_plasma_frequency_eV": 2.08, "highest_plasma_frequency_eV": 3.03, "resistivity_times_mean_free_path_along_best_axis_1e-16_ohm_m2": 24.1, "resistivity_times_mean_free_path_along_worst_axis_1e-16_ohm_m2": 38.7}, "ground_state": {"method": "r²SCAN", "program": "dft", "energy_above_hull_meV_per_atom": 52, "magnetic_order": "none"}, "notes_on_the_results": {"notes": ["The plasma frequency is 3.03 eV at 6° from [10−1], 2.73 along b and 2.08 at 7° from [101], with a root mean square of 2.64. On their own k-mesh, these sums have 0.60 states per eV and atom at the Fermi level.", "The resistivity times λ is 24.1 × 10⁻¹⁶ Ω m² along [10−1], 24.6 along b and 38.7 at 13° from [101], with a harmonic mean of 27.7."]}, "run_times": {"this_property": ["r²SCAN single point with band energies, 8 runs (9 atoms, 192 k-points): from 16 s (bands at 104 k-points) to 47 s (bands at 320 k-points) on 16 vCPUs (Intel Xeon), summing to 4.4 min.", "BoltzTraP2, band interpolation and Boltzmann transport, 4 runs (9 atoms): from 3 s (6 bands, 262 irreducible k-points) to 14 s (6 bands, 1,842 irreducible k-points) on 4 vCPUs (Intel Xeon), summing to 29 s.", "Together these used 72 vCPU-minutes."]}}